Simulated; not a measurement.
{"formula": "PtRhTe4", "space_group": "P2/m", "property": "relaxed structure and formation energy", "method": {"name": "r²SCAN+rVV10", "program": "our DFT code", "known_error": "On layered crystals in our tests, it missed measured formation enthalpies by 0.08 eV per atom and volumes by 1.9% on average. Its competing phases and elements may have used any of our builds. Put on one zero, their energies agreed within 0.13 meV per atom in nine of ten, but about one magnetic run in fifty ended in another state."}, "notes": ["A learned potential took the relaxation's first steps, and DFT finished it. No distortion of lower symmetry was looked for, except any that an order of spins or orbitals brings, so the crystal may be unstable against one.", "The values with spin–orbit coupling rest on a further run, with no atom moved. All the others leave it out. In our tests on six compounds, our DFT code and VASP differed by 0.01 eV per atom on average in the coupling's effect on the formation energy.", "The hull is built from a list of measured and predicted phases of these elements, in the same method. Most of those were relaxed by a learned potential and then loosely by DFT, which in a few left the potential's cell as it was.", "In our tests the cohesive energies of 22 transition metals missed by 0.4 eV per atom on average, and a compound carries its elements' errors in proportion.", "The states at the Fermi level are averaged over about 0.1 eV.", "A label such as Te1 counts that element's sites, in the structure's order.", "The formation energy is relative to fcc Pt, fcc Rh and trigonal Te.", "Our list of phases has no other structure of this formula, so none was compared."], "structure": {"cell": {"a": 5.298, "b": 3.998, "c": 6.935, "beta": 90.03}, "sites": [["Pt", "1a", 0, 0, 0], ["Rh", "1f", 0, 0.5, 0.5], ["Te", "2m", 0.2531, 0, 0.6621], ["Te", "2n", 0.2533, 0.5, 0.172]], "relaxed_in": "r²SCAN+rVV10", "before_relaxation": {"source": "a calculated one from the Alexandria database", "space_group": "P2/m", "cell": {"a": 5.329, "b": 4.043, "c": 7.018, "beta": 90.2}, "sites": [["Pt", "1a", 0, 0, 0], ["Rh", "1f", 0, 0.5, 0.5], ["Te", "2m", 0.252, 0, 0.6625], ["Te", "2n", 0.2523, 0.5, 0.1727]]}}, "values": {"formation_energy_eV_per_atom": -0.463, "energy_above_hull_meV_per_atom": 2, "cohesive_energy_eV_per_atom": 4.12, "band_gap_eV": 0.0, "states_at_fermi_level_per_eV_per_atom": 0.26, "unenhanced_sommerfeld_coefficient_mJ_per_K2_per_mol_of_atoms": 0.61, "density_g_per_cm3": 9.14, "volume_Å3_per_atom": 24.49, "magnetic_order": "none", "formation_energy_with_spin_orbit_eV_per_atom": -0.448, "band_gap_with_spin_orbit_eV": 0.0, "states_at_fermi_level_with_spin_orbit_per_eV_per_atom": 0.26, "dimensions_of_bonding": 2, "is_polar": false, "nearest_neighbours_Å": {"Rh–Te": 2.64, "Pt–Te": 2.69}, "neighbours": {"Pt": "6 Te (4 at 2.69 and 2 at 2.70 Å) [PtTe₆ octahedron, angles 82 to 98°]", "Rh": "6 Te (2 at 2.64 and 4 at 2.66 Å) [RhTe₆ octahedron, angles 82 to 98°]", "Te1": "2 Rh at 2.66 Å and 1 Pt at 2.70 Å", "Te2": "1 Rh at 2.64 Å and 2 Pt at 2.69 Å"}, "shortest_distances_of_other_pairs_Å": {"Pt–Pt": 4.0, "Rh–Rh": 4.0}, "lowest_mixture_of_other_formulas": [{"formula": "Pt2RhTe6", "space_group": "P-31m", "share_of_atoms": 0.75, "formation_energy_eV_per_atom": -0.46, "structure_is_by_analogy": true}, {"formula": "RhTe2", "space_group": "C2/m", "share_of_atoms": 0.25, "formation_energy_eV_per_atom": -0.479, "structure_is_by_analogy": true}], "energy_above_that_mixture_meV_per_atom": 2}, "notes_on_the_results": {"notes": ["Through its 6 Te, Pt shares edges with 2 Pt and 4 Rh. Through its 6 Te, Rh shares edges with 4 Pt and 2 Rh.", "The strongest bonds, judged by their lengths, form layers, and the shortest contact between those is Te–Te at 3.45 Å.", "The RhTe₂ in the mixture lies 24 meV per atom below a measured form, which is in space group Pa-3 (COD 4124648).", "The relaxed crystal is itself among the listed phases, one from Alexandria.", "No lower state came from starting with parallel spins."]}, "run_times": {"relaxation_and_ground_state": ["The learned potential PET-MAD, first guess at the structure, which DFT may not use (6 atoms): 11 s on 4 vCPUs (AMD EPYC).", "Our DFT code, r²SCAN+rVV10 single point (6 atoms, 72 k-points, spin-polarised): 14 s on 4 vCPUs (AMD EPYC).", "Our DFT code, r²SCAN+rVV10 relaxation (6 atoms, 240 k-points, 7 steps): 14 s on 16 vCPUs (AMD EPYC).", "Our DFT code, r²SCAN+rVV10 single point, 2 runs (6 atoms, 224 k-points, spin-polarised, light settings): 8 s each on 16 vCPUs (AMD EPYC).", "Our DFT code, r²SCAN+rVV10 single point (6 atoms, 224 k-points, light settings): 11 s on 4 vCPUs (AMD EPYC).", "Our DFT code, r²SCAN+rVV10 relaxation (6 atoms, 600 k-points, 6 steps): 21 s on 16 vCPUs (AMD EPYC).", "Our DFT code, r²SCAN+rVV10 single point with band energies (6 atoms, 280 k-points, bands at 395 k-points): 9 s on 16 vCPUs (AMD EPYC).", "Our DFT code, r²SCAN+rVV10 single point with density of states (6 atoms, 144 k-points, 1,152-point k-mesh for the density of states): 9 s on 16 vCPUs (AMD EPYC).", "Our DFT code, r²SCAN+rVV10+SOC single point with density of states (6 atoms, 144 k-points, 1,152-point k-mesh for the density of states): 32 s on 16 vCPUs (AMD EPYC).", "Together these used 29 vCPU-minutes."]}}